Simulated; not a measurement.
{"formula": "Cu8GaGe2", "space_group": "Immm", "property": "relaxed structure and formation energy", "method": {"name": "r²SCAN", "program": "dft", "known_error": "On alloys and other crystals with few anions or none in our tests, it missed measured formation enthalpies by 0.05 eV per atom and volumes by 1.5% on average. Its competing phases and elements may have used any of our builds. Put on one zero, their energies agreed within 0.13 meV per atom in nine of ten, but about one magnetic run in fifty ended in another state."}, "notes": ["A learned potential took the relaxation's first steps, and DFT finished it. No distortion of lower symmetry was looked for, except any that an order of spins or orbitals brings, so the crystal may be unstable against one.", "The hull is built from a list of measured and predicted phases of these elements, in the same method. Most of those were relaxed by a learned potential and then loosely by DFT, which in a few left the potential's cell as it was.", "In our tests the cohesive energies of 22 transition metals missed by 0.4 eV per atom on average, and a compound carries its elements' errors in proportion.", "The states at the Fermi level are averaged over about 0.1 eV.", "A label such as Cu1 counts that element's sites, in the structure's order.", "The formation energy is relative to fcc Cu, α-Ga and diamond Ge.", "Our list of phases has no other structure of this formula, so none was compared."], "structure": {"cell": {"a": 3.901, "b": 6.276, "c": 11.563}, "sites": [["Cu", "4g", 0, 0.2776, 0], ["Cu", "4i", 0, 0, 0.1633], ["Cu", "8l", 0, 0.2292, 0.3457], ["Ga", "2b", 0, 0.5, 0.5], ["Ge", "4j", 0.5, 0, 0.3221]], "relaxed_in": "r²SCAN", "before_relaxation": {"source": "a calculated one from the Alexandria database", "space_group": "Immm", "cell": {"a": 3.769, "b": 6.979, "c": 11.286}, "sites": [["Cu", "4g", 0, 0.2599, 0], ["Cu", "4i", 0, 0, 0.1676], ["Cu", "8l", 0, 0.2447, 0.3374], ["Ga", "2b", 0, 0.5, 0.5], ["Ge", "4j", 0.5, 0, 0.3352]]}}, "values": {"formation_energy_eV_per_atom": 0.016, "energy_above_hull_meV_per_atom": 57, "cohesive_energy_eV_per_atom": 3.78, "band_gap_eV": 0.0, "states_at_fermi_level_per_eV_per_atom": 0.27, "unenhanced_sommerfeld_coefficient_mJ_per_K2_per_mol_of_atoms": 0.63, "density_g_per_cm3": 8.49, "volume_Å3_per_atom": 12.87, "magnetic_order": "none", "dimensions_of_bonding": 3, "is_polar": false, "nearest_neighbours_Å": {"Cu–Ge": 2.44, "Cu–Ga": 2.46, "Cu–Cu": 2.55}, "neighbours": {"Cu1": "2 Ge at 2.49 Å, 7 Cu (2 at 2.57, 4 at 2.64 and 1 at 2.79 Å) and 2 Ga at 2.62 Å", "Cu2": "8 Cu (2 at 2.55, 2 at 2.57 and 4 at 2.59 Å), 2 Ge at 2.68 Å and 2 Ga at 2.71 Å [cuboctahedron]", "Cu3": "3 Ge (2 at 2.44 and 1 at 2.58 Å), 1 Ga at 2.46 Å and 8 Cu at 2.55 to 2.96 Å", "Ga": "12 Cu (4 at 2.46, 4 at 2.62 and 4 at 2.71 Å) [cuboctahedron]", "Ge": "10 Cu at 2.44 to 2.68 Å"}, "shortest_distances_of_other_pairs_Å": {"Ga–Ge": 3.72, "Ga–Ga": 3.9, "Ge–Ge": 3.9}, "lowest_mixture_of_other_formulas": [{"formula": "Cu5Ga", "space_group": "P-62m", "share_of_atoms": 0.545, "formation_energy_eV_per_atom": -0.075, "structure_is_by_analogy": true}, {"formula": "Cu", "share_of_atoms": 0.273}, {"formula": "Ge", "share_of_atoms": 0.182}], "energy_above_that_mixture_meV_per_atom": 57}, "notes_on_the_results": {"notes": ["No lower state came from starting with parallel spins."]}, "run_times": {"relaxation_and_ground_state": ["The learned potential PET-MAD, first guess at the structure, which DFT may not use (11 atoms): 14 s on 4 vCPUs (AMD EPYC).", "r²SCAN single point, 5 runs (11 atoms): from 21 s (80 k-points, spin-polarised) to 50 s (675 k-points) on 4 vCPUs (Intel Xeon), summing to 2.8 min.", "r²SCAN relaxation, 2 runs (11 atoms): 9 s (288 k-points, 6 steps) and 34 s (675 k-points, 11 steps) on 16 vCPUs.", "r²SCAN single point with band energies (11 atoms, 320 k-points, bands at 249 k-points): 9 s on 16 vCPUs (AMD EPYC).", "Together these used 26 vCPU-minutes."]}}